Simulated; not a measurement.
{"title": "Electromigration barriers: the Al adatom on Cu2Al3(11-20)", "crystal": {"formula": "Cu2Al3", "structure": "D513", "space group": "P-3m1 (164)", "r²SCAN conventional cell's edges in Å, and its angles": [4.102, 4.102, 4.992, 90.0, 90.0, 120.0]}, "face": "An ideal cut, bare and relaxed, with no search for a reconstruction or segregation. It has Al and Cu outermost. Of the 5 densest lattice planes that were compared, this has the lowest r²SCAN surface energy, as the mean of a cut's two sides.", "method": "Plane-wave PAW DFT, in a periodic slab of 100 atoms, 8.4 Å thick, with its lowest layers held, about 15 Å of vacuum and a dipole correction, at the perfect crystal's lattice at 0 K, with no spin–orbit coupling or zero-point energy. The learned potential PET-MAD proposed the starting structures, and gives none of the values. Structures and vibrations are r²SCAN's, without spin, with 0.25 eV of Gaussian smearing and k-points about 0.26 Å⁻¹ apart. Energies are single points on an interpolated mesh that is twice as fine, extrapolated from 0.15 eV of smearing to none, each with a search for lower electronic and magnetic states at 0.26 Å⁻¹. PBEsol and RPBE take those structures, scaled to their own volumes of the crystal. The smooth cutoff's middle is 450 eV in r²SCAN and 360 eV in the others.", "lab_check": "This method missed its lab check. The main method differed from 11 measured barriers of a metal's own adatom, on faces of Al, Cu, Ir, Rh and W, by 22% on average (9 too high), and gave no value for 1 more. Our limit for passing is 20%. Vacancies, formation energies and compounds' faces are unchecked.", "our_tests": "In r²SCAN, on pure metals, larger slabs moved 47 defects' easiest barriers on average by 5% of their mean size (0.29 eV at most, and 8 by over 10%), their formation energies by 10% (0.22 eV, and 22), and 39 activation energies by 4% (0.28 eV, and 7). Denser k-points moved barriers and activation energies by under 1% on average, and δD's prefactor by up to twofold. Compounds' faces weren't tested so. A search can miss a lower form or route. ", "about": "As this defect travels it carries 1 Al atom with it. A migration barrier is the highest saddle of the lowest route found on which the defect advances without end, over the lowest form that has the same atoms, which needn't lie on that route. How much it carries depends on its number too, so the activation energy adds its formation energy, with atoms taken from or given to the bulk. That is an effective energy at 300 °C, with the chemical potentials that the bulk's single defects set at the exact composition. δD is its number per area in equilibrium, with its vibrations' entropy, times its diffusion coefficient and an atom's volume, on a terrace with no steps or thermal expansion. Neither δD nor the activation energy is given where it forms for under 0.15 eV in this slab, since a face with so cheap a defect wouldn't stay as it was cut. Rates are from classical harmonic transition-state theory, with the forms in equilibrium with each other, and are poor for barriers under about 0.15 eV. All methods use r²SCAN's vibrations of all the free atoms, in which any mode under 0.6 THz counts as that, but for a saddle's unstable one. Diffusion is that of a walk on the listed hops. A hop with no prefactor of its own takes that of r²SCAN's limiting one, and a form with no vibrations of its own takes the entropy of r²SCAN's lowest. The walk's count of parallel paths can be threefold off. The temperatures stand for a working chip, an accelerated test and the hottest step in making its wiring, at zero pressure. The current's force isn't calculated here. Lengths are in Å, volumes in Å³, charges in e and moments in μB. Directions have three indices. Bader charges are rough, and are left out where the program found their basins unstable.", "search": {"about": "The potential tried the extra atom's hops, alone and in exchange with a neighbour. The defect could have at most two further misplaced atoms or empty sites, within about 5 Å, and no deeper than 1.6 Å. That width left out its displaced neighbours. A second search, from another seed, went on from the first. It sought no saddle over 7 eV. r²SCAN screened the likely hops by single points, and refined the lowest routes by climbing-image elastic bands.", "on the potential": {"forms": 5, "elastic bands": 29}, "in r²SCAN": {"single points": 10, "relaxations": 3, "elastic bands": 2}}, "effective formation energy of its lowest form, eV": {"r²SCAN": -0.05, "PBEsol": -0.07}, "supercell": [[9.9833, -7.1044, 0.0], [9.9833, 7.1044, 0.0], [0.0, 0.0, 23.0]], "top layers of the clean face, in r²SCAN": {"Al": {"mean Bader charge": 1.06}, "Cu": {"mean Bader charge": -1.78}}, "forms, with energies over each method's lowest": [{"form": 1, "energy, eV": {"r²SCAN": 0.0, "PBEsol": 0.0, "RPBE": 0.0}, "in r²SCAN": {"parts": [{"part": "Al adatom", "height over the top": 0.31, "straight beneath": "no atom", "neighbours": {"Al": "2 at 2.64, 2 at 2.70, 2 at 2.90", "Cu": "2 at 2.85, 2 at 3.27"}, "Bader charge": -0.22}], "structure": {"elements, in order": "Al24Cu16Al37Cu24", "positions": [[11.7315, -4.7362, 6.5], [13.2267, -2.3681, 6.5], [0.0, 0.0, 6.5], [11.7315, -1.1841, 8.5509], [3.2434, 1.1841, 8.5509], [9.9833, -3.5522, 8.5509], [6.7399, 2.3681, 6.5], [8.2351, 4.7362, 6.5], [4.9917, 0.0, 6.5], [16.7232, -1.1841, 8.5509], [8.2351, 1.1841, 8.5509], [4.9917, 3.5522, 8.5509], [11.7315, 2.3681, 6.5], [13.2267, 4.7362, 6.5], [9.9833, 0.0, 6.5], [1.7482, -1.1841, 8.5509], [13.2267, 1.1841, 8.5509], [9.9833, 3.5522, 8.5509], [6.7399, -4.7362, 6.5], [8.2351, -2.3681, 6.5], [14.975, 0.0, 6.5], [6.7399, -1.1841, 8.5509], [18.2184, 1.1841, 8.5509], [4.9917, -3.5522, 8.5509], [4.1946, 2.3681, 6.5], [10.7803, -2.3681, 6.5], [14.1779, -1.1841, 8.5509], [10.7803, -5.9203, 8.5509], [9.1863, 2.3681, 6.5], [15.772, -2.3681, 6.5], [9.1863, 5.9203, 8.5509], [5.7887, 1.1841, 8.5509], [14.1779, 2.3681, 6.5], [10.7803, 4.7362, 6.5], [4.1946, -1.1841, 8.5509], [10.7803, 1.1841, 8.5509], [9.1863, -4.7362, 6.5], [5.7887, -2.3681, 6.5], [9.1863, -1.1841, 8.5509], [15.772, 1.1841, 8.5509], [11.7443, -4.7578, 10.6437], [13.2172, -2.3533, 10.6384], [-0.0009, 0.0106, 10.6242], [11.7438, -1.2123, 12.6967], [3.2317, 1.1845, 12.7729], [9.9923, -3.5212, 12.7737], [11.7222, -4.7093, 14.8068], [13.3317, -2.4629, 14.8121], [-0.0139, 0.0262, 14.9277], [6.7481, 2.3418, 10.6287], [8.2263, 4.7628, 10.6287], [4.9924, -0.0105, 10.6243], [16.7368, -1.2064, 12.7382], [8.2204, 1.207, 12.7386], [5.0154, 3.5406, 12.7048], [6.7348, 2.3557, 14.7927], [8.2391, 4.7498, 14.7927], [5.0048, -0.026, 14.9284], [11.7406, 2.3536, 10.6387], [13.2137, 4.7581, 10.6436], [9.9801, 0.0041, 10.6311], [1.7591, -1.1838, 12.7722], [13.2136, 1.2121, 12.6968], [9.9591, 3.564, 12.7042], [11.6253, 2.4632, 14.8128], [13.2345, 4.7104, 14.8063], [9.7852, 0.0799, 14.9854], [6.76, -4.7603, 10.6483], [8.2148, -2.3442, 10.6479], [14.978, -0.0036, 10.631], [6.7509, -1.2084, 12.7932], [18.2067, 1.2086, 12.7931], [4.9813, -3.5827, 12.7733], [6.7115, -4.7404, 14.8217], [8.2624, -2.3638, 14.8222], [15.1708, -0.0782, 14.9854], [2.4943, 7.1041, 15.2239], [4.217, 2.3746, 10.6398], [10.7378, -2.3905, 10.6424], [14.2146, -1.1507, 12.7051], [10.7426, -5.9275, 12.6922], [4.2756, 2.3396, 14.7431], [10.8029, -2.2613, 14.7911], [9.213, 2.3883, 10.6247], [15.7447, -2.388, 10.6248], [9.2231, 5.977, 12.6936], [5.751, 1.1277, 12.6937], [9.1768, 2.4376, 14.7109], [15.7806, -2.4361, 14.7112], [14.22, 2.3909, 10.6422], [10.7577, 4.73, 10.6395], [4.2317, -1.1762, 12.6924], [10.7427, 1.1509, 12.7058], [14.1538, 2.2627, 14.7904], [10.698, 4.765, 14.7422], [9.22, -4.7111, 10.6653], [5.7549, -2.3932, 10.6654], [9.2232, -1.1377, 12.7061], [15.734, 1.1383, 12.7064], [9.2388, -4.7116, 14.7804], [5.7347, -2.3928, 14.7803]]}}}, {"form": 2, "energy, eV": {"r²SCAN": 0.2, "PBEsol": 0.22, "RPBE": 0.22}, "in r²SCAN": {"parts": [{"part": "Al on Cu's site", "site's depth under the top": 0.2}, {"part": "Cu adatom", "height over the top": -0.08, "straight beneath": "no atom", "neighbours": {"Al": "2 at 2.52, 1 at 2.56, 1 at 2.58, 2 at 2.61, 1 at 2.76", "Cu": "1 at 2.95, 1 at 2.99, 1 at 3.04"}}], "the parts' distances from each other, from an antisite's lattice site": [2.82]}}, {"form": 3, "energy, eV": {"r²SCAN": 1.21, "PBEsol": 1.17, "RPBE": 1.12}, "in r²SCAN": {"parts": [{"part": "Al adatom", "height over the top": 2.03, "straight beneath": "Al, 4.2 down", "neighbours": {"Cu": "2 at 2.57", "Al": "2 at 3.03"}}]}}], "hops, with energies likewise": [{"hop": 1, "from form": 1, "to form": 1, "moves": ["Al goes 2.31 Å, from off the sites to Al's site", "Al goes 2.31 Å, from Al's site to off the sites"], "saddle, eV": {"r²SCAN": 0.62, "PBEsol": 0.47, "RPBE": 0.45}, "r²SCAN Vineyard prefactor from form 1, THz": 21.0}, {"hop": 2, "from form": 3, "to form": 1, "moves": ["Al goes 4.67 Å"], "saddle, eV": {"r²SCAN": 1.31, "PBEsol": 1.28, "RPBE": 1.18}, "r²SCAN Vineyard prefactor from form 1, THz": 22.0}], "directions": {"along [001]": {"the hops in one period of r²SCAN's route, each in some orientation and sense": [1], "limiting hop": {"r²SCAN": 1, "PBEsol": 1, "RPBE": 1}, "migration barrier, eV": {"r²SCAN": 0.62, "PBEsol": 0.47, "RPBE": 0.45, "spread": "0.17 eV, or 32% of their mean size"}, "rates": {"r²SCAN unstable mode, i THz": 3.1, "r²SCAN Vineyard prefactor from form 1, in the fixed cell, THz": 21.0, "log10 of the passages over one such saddle each way, per second, over the number of defects in the lowest form": {"100 °C": {"r²SCAN": 5.0, "PBEsol": 7.0, "RPBE": 7.2, "spread": 2.2}, "300 °C": {"r²SCAN": 7.9, "PBEsol": 9.2, "RPBE": 9.3, "spread": 1.4}, "400 °C": {"r²SCAN": 8.7, "PBEsol": 9.8, "RPBE": 9.9, "spread": 1.2}}}, "log10 of the defect's own diffusion coefficient at 300 °C, in cm²/s": {"r²SCAN": -6.7, "PBEsol": -5.4, "RPBE": -5.3}, "limiting saddle, in r²SCAN": {"moving atoms": [{"element": "Al", "off the straight line": 0.04, "neighbours": {"Cu": "1 at 2.48, 1 at 2.72, 1 at 3.24", "Al": "1 at 2.62, 1 at 2.81, 1 at 2.90, 1 at 2.94, 1 at 3.19"}, "Bader charge": 0.39}, {"element": "Al", "off the straight line": 0.04, "neighbours": {"Cu": "1 at 2.48, 1 at 2.72, 1 at 3.24", "Al": "1 at 2.62, 1 at 2.81, 1 at 2.90, 1 at 2.94, 1 at 3.19"}, "Bader charge": 0.39}], "structure": {"elements, in order": "Al24Cu16Al37Cu24", "positions": [[11.7315, -4.7362, 6.5], [13.2267, -2.3681, 6.5], [0.0, 0.0, 6.5], [11.7315, -1.1841, 8.5509], [3.2434, 1.1841, 8.5509], [9.9833, -3.5522, 8.5509], [6.7399, 2.3681, 6.5], [8.2351, 4.7362, 6.5], [4.9917, 0.0, 6.5], [16.7232, -1.1841, 8.5509], [8.2351, 1.1841, 8.5509], [4.9917, 3.5522, 8.5509], [11.7315, 2.3681, 6.5], [13.2267, 4.7362, 6.5], [9.9833, 0.0, 6.5], [1.7482, -1.1841, 8.5509], [13.2267, 1.1841, 8.5509], [9.9833, 3.5522, 8.5509], [6.7399, -4.7362, 6.5], [8.2351, -2.3681, 6.5], [14.975, 0.0, 6.5], [6.7399, -1.1841, 8.5509], [18.2184, 1.1841, 8.5509], [4.9917, -3.5522, 8.5509], [4.1946, 2.3681, 6.5], [10.7803, -2.3681, 6.5], [14.1779, -1.1841, 8.5509], [10.7803, -5.9203, 8.5509], [9.1863, 2.3681, 6.5], [15.772, -2.3681, 6.5], [9.1863, 5.9203, 8.5509], [5.7887, 1.1841, 8.5509], [14.1779, 2.3681, 6.5], [10.7803, 4.7362, 6.5], [4.1946, -1.1841, 8.5509], [10.7803, 1.1841, 8.5509], [9.1863, -4.7362, 6.5], [5.7887, -2.3681, 6.5], [9.1863, -1.1841, 8.5509], [15.772, 1.1841, 8.5509], [11.7431, -4.7541, 10.6412], [13.207, -2.3295, 10.6655], [0.0032, -0.0013, 10.6212], [11.7478, -1.182, 12.7984], [3.2253, 1.1818, 12.7652], [9.9833, -3.5523, 12.7291], [11.7028, -4.8217, 14.8436], [13.1783, -2.5507, 14.7691], [-0.0978, -0.0247, 14.9457], [6.7508, 2.3355, 10.6493], [8.2291, 4.7383, 10.612], [4.9917, 0.0, 10.633], [16.7385, -1.2507, 12.6478], [8.2293, 1.2013, 12.798], [4.9742, 3.5621, 12.7255], [6.7364, 2.4131, 14.8016], [8.2359, 4.7789, 14.8388], [4.9916, -0.0001, 14.9423], [11.7375, 2.366, 10.6119], [13.2158, 4.7688, 10.6493], [9.98, 0.0012, 10.6212], [1.754, -1.2014, 12.7979], [13.2114, 1.2506, 12.6478], [9.9834, 3.5521, 12.7185], [11.7307, 2.3254, 14.8388], [13.2301, 4.6913, 14.8017], [10.0812, 0.0247, 14.9455], [6.7597, -4.7749, 10.6655], [8.2235, -2.3503, 10.6412], [14.975, 0.0, 10.6556], [6.758, -1.1819, 12.7652], [18.2021, 1.1819, 12.7985], [5.0091, -3.5622, 12.7255], [6.7882, -4.5539, 14.7693], [8.2638, -2.2828, 14.8437], [16.4263, -0.0217, 15.1542], [3.5403, 7.1259, 15.154], [4.2165, 2.383, 10.6495], [10.7468, -2.3782, 10.6502], [14.2095, -1.1152, 12.7817], [10.7265, -5.9615, 12.7], [4.2641, 2.3311, 14.753], [10.7056, -2.4189, 14.7564], [9.2081, 2.3807, 10.647], [15.7295, -2.3981, 10.6168], [9.2256, 5.9424, 12.6709], [5.7518, 1.1629, 12.7061], [9.247, 2.4094, 14.7596], [15.6906, -2.3467, 14.7282], [14.2205, 2.398, 10.6169], [10.7585, 4.7236, 10.6468], [4.2315, -1.1629, 12.706], [10.7409, 1.1619, 12.6708], [14.2592, 2.3466, 14.7282], [10.7195, 4.695, 14.7596], [9.2198, -4.7262, 10.6502], [5.7668, -2.383, 10.6495], [9.2401, -1.1429, 12.7001], [15.7402, 1.1151, 12.7818], [9.261, -4.6856, 14.7565], [5.7192, -2.3313, 14.7531]]}}}, "across [001]": {"the hops in one period of r²SCAN's route, each in some orientation and sense": [2, 2], "limiting hop": {"r²SCAN": 2, "PBEsol": 2, "RPBE": 2}, "migration barrier, eV": {"r²SCAN": 1.31, "PBEsol": 1.28, "RPBE": 1.18, "spread": "0.13 eV, or 10% of their mean size"}, "rates": {"r²SCAN unstable mode, i THz": 1.5, "r²SCAN Vineyard prefactor from form 1, in the fixed cell, THz": 22.0, "log10 of the passages over one such saddle each way, per second, over the number of defects in the lowest form": {"100 °C": {"r²SCAN": -4.3, "PBEsol": -3.9, "RPBE": -2.6, "spread": 1.7}, "300 °C": {"r²SCAN": 1.8, "PBEsol": 2.1, "RPBE": 3.0, "spread": 1.2}, "400 °C": {"r²SCAN": 3.5, "PBEsol": 3.8, "RPBE": 4.5, "spread": 1.0}}}, "log10 of the defect's own diffusion coefficient at 300 °C, in cm²/s": {"r²SCAN": -12.8, "PBEsol": -12.5, "RPBE": -11.7}, "limiting saddle, in r²SCAN": {"moving atoms": [{"element": "Al", "off the straight line": 0.94, "neighbours": {"Cu": "1 at 2.43", "Al": "1 at 2.87, 1 at 3.37, 1 at 3.44"}, "Bader charge": 0.52}], "structure": {"elements, in order": "Al24Cu16Al37Cu24", "positions": [[11.7315, -4.7362, 6.5], [13.2267, -2.3681, 6.5], [0.0, 0.0, 6.5], [11.7315, -1.1841, 8.5509], [3.2434, 1.1841, 8.5509], [9.9833, -3.5522, 8.5509], [6.7399, 2.3681, 6.5], [8.2351, 4.7362, 6.5], [4.9917, 0.0, 6.5], [16.7232, -1.1841, 8.5509], [8.2351, 1.1841, 8.5509], [4.9917, 3.5522, 8.5509], [11.7315, 2.3681, 6.5], [13.2267, 4.7362, 6.5], [9.9833, 0.0, 6.5], [1.7482, -1.1841, 8.5509], [13.2267, 1.1841, 8.5509], [9.9833, 3.5522, 8.5509], [6.7399, -4.7362, 6.5], [8.2351, -2.3681, 6.5], [14.975, 0.0, 6.5], [6.7399, -1.1841, 8.5509], [18.2184, 1.1841, 8.5509], [4.9917, -3.5522, 8.5509], [4.1946, 2.3681, 6.5], [10.7803, -2.3681, 6.5], [14.1779, -1.1841, 8.5509], [10.7803, -5.9203, 8.5509], [9.1863, 2.3681, 6.5], [15.772, -2.3681, 6.5], [9.1863, 5.9203, 8.5509], [5.7887, 1.1841, 8.5509], [14.1779, 2.3681, 6.5], [10.7803, 4.7362, 6.5], [4.1946, -1.1841, 8.5509], [10.7803, 1.1841, 8.5509], [9.1863, -4.7362, 6.5], [5.7887, -2.3681, 6.5], [9.1863, -1.1841, 8.5509], [15.772, 1.1841, 8.5509], [11.7503, -4.7591, 10.6483], [13.211, -2.343, 10.652], [-0.0045, -0.0016, 10.6248], [11.7404, -1.1924, 12.7858], [3.2391, 1.1952, 12.7859], [9.9893, -3.5506, 12.7344], [11.7288, -4.7354, 14.8194], [13.234, -2.376, 14.8132], [6.7571, 2.3431, 10.645], [8.2193, 4.7569, 10.648], [4.9948, 0.0003, 10.6252], [16.7256, -1.1876, 12.7667], [8.2282, 1.1964, 12.7769], [5.0003, 3.5512, 12.7309], [6.7319, 2.3604, 14.823], [8.2167, 4.7101, 14.7611], [4.9957, 0.0012, 14.9239], [11.7472, 2.3446, 10.6477], [13.2148, 4.7568, 10.6421], [9.9838, 0.0024, 10.625], [1.7588, -1.1979, 12.7537], [13.2204, 1.1952, 12.7795], [9.9801, 3.5494, 12.7146], [11.7356, 2.3703, 14.8168], [13.2716, 4.7437, 14.8117], [9.9885, -0.0042, 14.9279], [6.7586, -4.7554, 10.6459], [8.2206, -2.3421, 10.6528], [14.9721, -0.0016, 10.6219], [6.7521, -1.1922, 12.7808], [18.2126, 1.1966, 12.786], [4.9978, -3.5503, 12.7326], [6.7399, -4.7312, 14.8137], [8.2528, -2.3702, 14.8179], [14.9904, 0.0003, 14.9196], [1.5032, -2.1258, 17.0438], [0.0166, 0.0205, 14.913], [4.2309, 2.3851, 10.6493], [10.7487, -2.3824, 10.6505], [14.2122, -1.1494, 12.6938], [10.7518, -5.9534, 12.6843], [4.2597, 2.3844, 14.7626], [10.7229, -2.3865, 14.7667], [9.2169, 2.3805, 10.6428], [15.7387, -2.3846, 10.6436], [9.2191, 5.9536, 12.7035], [5.7593, 1.1531, 12.689], [9.2567, 2.3818, 14.7617], [15.7039, -2.3858, 14.7586], [14.2121, 2.3834, 10.6491], [10.7502, 4.722, 10.6412], [4.2305, -1.1487, 12.6943], [10.7479, 1.1571, 12.7001], [14.2453, 2.3828, 14.7592], [10.6883, 4.7419, 14.7618], [9.2232, -4.7177, 10.6501], [5.7574, -2.3819, 10.6489], [9.2244, -1.1465, 12.6944], [15.7392, 1.1511, 12.6869], [9.2521, -4.7155, 14.7654], [5.7545, -2.3843, 14.7562]]}}}}, "for reference, copper's adatom on (111), calculated alike": {"migration barrier, eV": {"r²SCAN": 0.05, "PBEsol": 0.05, "RPBE": 0.05}, "activation energy, with its formation, eV": {"r²SCAN": 0.94, "PBEsol": 0.99, "RPBE": 0.75}}, "doubts": ["Some of these results are doubtful; see the notes after them."], "notes_on_the_results": {"doubts": ["In r²SCAN the Al adatom on (11-20) forms for under 0.15 eV, so in equilibrium this face wouldn't stay as it was cut.", "In r²SCAN the Cu adatom on (11-20) forms for under 0.15 eV, so in equilibrium this face wouldn't stay as it was cut."]}, "run_times": ["r²SCAN relaxation of the crystal, and its stresses in each functional, in the DFT code (5 atoms): 95 s on 16 vCPUs (AMD EPYC).", "r²SCAN relaxation of the clean face in the DFT code (25 atoms): 68 s on 16 vCPUs (Intel Xeon).", "r²SCAN relaxation, 4 runs (100 to 101 atoms): 8 to 13 s each on one H100.", "r²SCAN single point, with a search for lower electronic states, in the DFT code, 6 runs (100 to 101 atoms): 24 to 31 s each on one H100.", "PBEsol single point, with a search for lower electronic states, in the DFT code, 6 runs (100 to 101 atoms): 14 to 21 s each on one H100.", "RPBE single point, with a search for lower electronic states, in the DFT code, 6 runs (100 to 101 atoms): 15 to 22 s each on one H100.", "r²SCAN vibrations in the DFT code (100 atoms): 53 s on one H100.", "search for forms and paths on a learned potential, 2 runs (101 atoms): 431 to 559 s each on 16 vCPUs (AMD EPYC).", "r²SCAN single points on proposed structures in the DFT code, 2 runs (101 atoms): 11 to 14 s each on one H100.", "r²SCAN climbing-image elastic band in the DFT code, 2 runs (101 atoms): 569 to 1,447 s each on 16 vCPUs (Intel Xeon).", "r²SCAN vibrations, for some of the atoms, in the DFT code, 9 runs (101 atoms): 63 to 108 s each on one H100."]}